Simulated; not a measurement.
{"formula": "Tm2CdS4", "space_group": "Fd-3m", "property": "an insulator's optical gap, which is its quasiparticle gap less the exciton's binding", "method": {"name": "G₀W₀ with the Wannier–Mott model, starting from the crystal as relaxed in r²SCAN", "program": "dft", "as_run": ["Optical gap by G₀W₀, with the Wannier–Mott model in place of the Bethe–Salpeter equation, in the DFT code, from r²SCAN's states on its structure from r²SCAN. Spin–orbit coupling, phonons and the ions' screening are left out."], "by_quantity": ["optical gap: G₀W₀ and the Wannier–Mott model, for the lowest exciton, which may be dark or indirect; with the binding by the Wannier–Mott model"], "in_general": "The lowest singlet exciton's binding energy is taken off G₀W₀'s gap from r²SCAN, which copper can make 1 eV too low. Spin–orbit coupling, phonons and the ions' screening are left out. The result missed 45 measured optical gaps above 3 eV by 0.4 eV on average, against HSE06's 0.8. It was 0.3 eV too high in d⁰ and f⁰ oxides under 5 eV, probably partly because our basis is incomplete, and averaged 0.3 too low above 5 eV. The DFT code calculates the quasiparticle levels and solves the equation. Our own scripts extrapolate both in k-points and basis, subtract the binding from the gap, and use the Wannier–Mott formula for an exciton that is too wide.", "caveats": ["No parameter was fitted to measurement, but r²SCAN is G₀W₀'s usual start here because it came nearest to measured gaps in tests, which may have included this crystal.", "Our PAW files hold the 4f electrons of Tm in the core, as those of a trivalent ion, so its 4f moments and levels are left out unless a method treats that shell by name."]}, "notes": ["Optical gap by G₀W₀, with the Wannier–Mott model in place of the Bethe–Salpeter equation, in the DFT code, from r²SCAN's states on its structure from r²SCAN. Spin–orbit coupling, phonons and the ions' screening are left out.", "The 4f electrons of Tm are held in the core, so this is the gap between the other bands, and any 4f level inside it is missed. There is no harder PAW file with that core, so every run has the usual one for Tm."], "values": {"optical_gap_by_G₀W₀_and_the_Wannier–Mott_model_in_eV": "2.72 (with the binding by the Wannier–Mott model)", "energy_of_the_lowest_direct_exciton_by_G₀W₀_and_the_Wannier–Mott_model_in_eV": 2.72, "excess_of_the_least_direct_gap_over_the_band_gap_by_G₀W₀_before_the_exciton_in_eV": 0, "binding_energy_of_the_exciton_that_the_optical_gap_counts_in_eV": "0.08 (by the Wannier–Mott model)", "band_gap_by_G₀W₀_before_the_exciton_in_eV": 2.8, "is_found_to_have_a_dark_or_weak_lowest_exciton_with_no_bright_line_within_0.4_eV_(counted_as_no_if_its_brightness_isn't_calculated)": false}, "structure": {"origin_choice": 2, "cell": {"a": 11.113}, "sites": [["Tm", "16c", 0, 0, 0], ["Cd", "8b", 0.375, 0.375, 0.375], ["S", "32e", 0.2422, 0.2422, 0.2422]], "relaxed_in": "r²SCAN", "starting_structure": "a calculated one from the Materials Project"}, "notes_on_the_results": {"notes": ["Band gap by G₀W₀: 2.80 eV, direct, at Γ.", "The bands' curvature at r²SCAN's least direct gap suggests an exciton with a radius of 17 Å, too wide for the equation's k-meshes, so the equation wasn't tried. The Wannier–Mott model stands in, with r²SCAN's masses and an electronic permittivity of 5.54 by perturbation theory. It gives a binding energy of 0.08 eV. The exciton's brightness isn't calculated.", "Optical gap: 2.72 eV, with a numerical error of about 0.09 eV."], "on_the_method": {"caveats": ["The bands' curvature at r²SCAN's least direct gap suggests an exciton with a radius of 17 Å, too wide for the equation's k-meshes, so the equation wasn't tried. The Wannier–Mott model stands in, with r²SCAN's masses and an electronic permittivity of 5.54 by perturbation theory. It gives a binding energy of 0.08 eV."], "uncertainty_of_the_calculation": {"optical gap": "0.09 eV"}}}, "run_times": {"this_calculation": ["G₀W₀@r²SCAN quasiparticle energies with their ground state, 5 runs (14 atoms): from 10 s (1 k-point, 845 bands, 100 eV screening cutoff) to 29 s (2×2×2 k-mesh, 845 bands, 100 eV screening cutoff) on 4 vCPUs, summing to 1.9 min.", "G₀W₀@r²SCAN quasiparticle energies with their ground state (14 atoms, 1 k-point, 3,332 bands, 260 eV screening cutoff): 39 s on 16 vCPUs (Intel Xeon).", "r²SCAN single point with band energies (14 atoms, 3×3×3 k-mesh, bands at 1 k-point): 5 s on 4 vCPUs (AMD EPYC).", "r²SCAN single point with band energies (14 atoms, 5×5×5 k-mesh, bands at 53 k-points): 13 s on 16 vCPUs (Intel Xeon).", "r²SCAN DFPT permittivity and Born charges with their ground state (14 atoms, 4×4×4 k-mesh, 6×6×6 k-mesh for the field's response in a reduced basis): 3.5 min on 16 vCPUs (Intel Xeon).", "Together these used 78 vCPU-minutes."]}}